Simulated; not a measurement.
{"formula": "Nb2W3Mo4", "space_group": "P-3m1", "property": "plasma frequency and Fermi velocity", "method": {"name": "r²SCAN", "program": "The DFT code and BoltzTraP2 26.3.1", "known_error": "In our tests on 28 metals, its plasma frequencies missed the measured ones by 13% in the median and were mostly too high, most of all in the magnets Fe and FeSn, at 1.7 and 2.6 times the measured."}, "notes": ["BoltzTraP2 interpolated the bands from 3472 irreducible k-points. The sums over the Fermi surface are at 300 K, without spin–orbit coupling. The plasma frequency is Drude's, unscreened. All electrons are taken to have one mean free path λ, which isn't calculated. Correlations that make electrons heavier are left out."], "values": {"plasma_frequency_eV": 6.24, "rms_fermi_velocity_1e5_m_per_s": 7.35, "resistivity_times_mean_free_path_1e-16_ohm_m2": 9.96, "lowest_plasma_frequency_eV": 6.13, "highest_plasma_frequency_eV": 6.29, "resistivity_times_mean_free_path_along_best_axis_1e-16_ohm_m2": 9.87, "resistivity_times_mean_free_path_along_worst_axis_1e-16_ohm_m2": 10.0}, "structure": {"cell": {"a": 4.495, "c": 8.309}, "sites": [["Nb", "2d", "1/3", "2/3", 0.2211], ["W", "1a", 0, 0, 0], ["W", "2d", "1/3", "2/3", 0.559], ["Mo", "2c", 0, 0, 0.3368], ["Mo", "2d", "1/3", "2/3", 0.8881]], "relaxed_in": "r²SCAN", "starting_structure": "a calculated one from the Alexandria database"}, "ground_state": {"method": "r²SCAN", "program": "dft", "energy_above_hull_meV_per_atom": 0, "magnetic_order": "none"}, "notes_on_the_results": {"notes": ["The plasma frequency is 6.29 eV in the ab plane and 6.13 along c, with a root mean square of 6.24. On their own k-mesh, these sums have 0.45 states per eV and atom at the Fermi level.", "The resistivity times λ is 10.0 × 10⁻¹⁶ Ω m² in the ab plane and 9.87 along c, with a harmonic mean of 9.96."]}, "run_times": {"this_property": ["r²SCAN single point with band energies (9 atoms, 375 k-points, bands at 69 k-points): 12 s on 4 vCPUs (AMD EPYC).", "r²SCAN single point with band energies, 10 runs (9 atoms, 375 k-points): from 9 s (bands at 192 k-points) to 29 s (bands at 1,158 k-points) on 16 vCPUs (AMD EPYC), summing to 3.1 min.", "BoltzTraP2, band interpolation and Boltzmann transport, 4 runs (9 atoms, 5 bands): from 10 s (69 irreducible k-points) to 24 s (1,255 irreducible k-points) on 4 vCPUs (Intel Xeon), summing to 61 s.", "BoltzTraP2, band interpolation and Boltzmann transport (9 atoms, 5 bands, 3,472 irreducible k-points): 1.8 min on 32 vCPUs (AMD EPYC).", "Together these used 1.8 vCPU-hours."]}}